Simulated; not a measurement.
{"formula": "NdGa6", "space_group": "P4/nbm", "property": "electron–phonon coupling and superconductivity", "method": {"name": "An attempt at harmonic phonons and their coupling to the electrons by linear response in r²SCAN, without spin–orbit coupling", "program": "our DFT code", "known_error": "In our tests, several metals that have been made had an imaginary phonon in PBEsol, and of the 48 that didn't, three had one in r²SCAN."}, "notes": ["The remaining notes are on the crystal's structure and ground state.", "Nd is calculated as trivalent, with its 4f electrons held in the core, so their moment and levels are left out. Its PAW file is pslibrary's, regenerated with an added f projector that was set by agreement with VASP."], "values": {"electron_phonon_coupling_lambda": null, "superconducting_temperature_without_4f_moments_K": null}, "structure": {"origin_choice": 2, "cell": {"a": 6.017, "c": 7.597}, "sites": [["Nd", "2c", 0.75, 0.25, 0], ["Ga", "4g", 0.25, 0.25, 0.1611], ["Ga", "8m", 0.0443, 0.9557, 0.3458]], "relaxed_in": "r²SCAN", "starting_structure": "a calculated one from the Materials Project"}, "ground_state": {"method": "r²SCAN", "program": "our DFT code", "energy_above_hull_meV_per_atom": 0, "magnetic_order_without_4f_moments": "none"}, "notes_on_the_results": {"notes": ["No value is given. In r²SCAN it has an imaginary harmonic phonon, of 4.8i meV at Γ. The crystal may distort, or be held by its atoms' own motion, or the functional may be wrong. A mode this small can also come from too few k-points. Over the two modes of that frequency, Ga has 99% of the atoms' mean square displacement. That displacement is 92% in the plane of a and b. Of the mean square motion between Ga and its nearest neighbours (Ga), 1% is along the bonds and the rest across them."]}, "run_times": {"this_property": ["Our DFT code, r²SCAN single point, 2 runs (14 atoms): 9 s (36 k-points) and 20 s (320 k-points) on 4 vCPUs (AMD EPYC).", "Our DFT code, r²SCAN relaxation (14 atoms, 150 k-points, 3 steps): 5 s on 16 vCPUs (AMD EPYC).", "Our DFT code, r²SCAN DFPT electron–phonon coupling with its ground state, Boltzmann resistivity and Eliashberg equations, stopped early after an imaginary phonon (14 atoms, 108 k-points, 4-point q-mesh): 1.7 min on 60 vCPUs (Intel Xeon).", "Together these used 1.8 vCPU-hours."]}}